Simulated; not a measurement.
{"formula": "Cu3Pd3S8", "space_group": "R-3m", "property": "magnetic ground state among collinear orders", "method": {"name": "r²SCAN", "program": "dft", "known_error": "On metals with no moment on V to Ni or in an f shell in our tests, it told rightly whether a magnet has a net moment or is an antiferromagnet in 4 of 7, gave moments to 7 of 18 that have no magnetic order, and made weak magnets' moments several times too large. Its competing phases and elements may have used any of our builds. Put on one zero, their energies agreed within 0.13 meV per atom in nine of ten, but about one magnetic run in fifty ended in another state."}, "notes": ["The moments are spins alone, and a site's is that within a sphere whose radius is about 0.4 of its atom's shortest bond.", "A label such as Cu1 counts that element's sites, in the structure's order.", "r²SCAN can give a metal moments that are too large, or that the real one lacks, and can choose the wrong order."], "caution": "Some of these results are doubtful; see the notes after them.", "values": {"magnetic_order": "antiferromagnetic", "kind_of_order_is_decided_in_this_method": true, "net_moment_μB_per_formula_unit": 0.0, "site_moments_μB": {"Cu1": [0.41, -0.41], "S2": [0.07, -0.07]}, "list_of_orders": [{"order": "the ground state's order (spins opposed in 1/3 of the Cu1–Cu1 pairs at 6.95 Å)", "energy_meV_per_magnetic_atom": -20}, {"order": "spins opposed in all of the Cu1–Cu1 pairs at 6.95 Å", "energy_meV_per_magnetic_atom": -18.7}, {"order": "parallel spins", "energy_meV_per_magnetic_atom": 0}, {"order": "spins opposed in 2/3 of the Cu1–Cu1 pairs at 6.95 Å (0.3 μB on Cu)", "energy_meV_per_magnetic_atom": 3.4}]}, "structure": {"cell": {"a": 7.041, "c": 16.916}, "sites": [["Cu", "3a", 0, 0, 0], ["Cu", "6c", 0, 0, 0.381], ["Pd", "9d", 0.5, 0, 0.5], ["S", "6c", 0, 0, 0.2436], ["S", "18h", 0.1558, 0.8442, 0.0856]], "relaxed_in": "r²SCAN", "starting_structure": "a calculated one from the Alexandria database"}, "ground_state": {"method": "r²SCAN", "program": "dft", "energy_above_hull_meV_per_atom": 54}, "notes_on_the_results": {"notes": ["By their coarse meshes of k-points, the list's energies can be several meV off.", "Spins are opposed in 1/3 of the Cu1–Cu1 pairs at 6.95 Å and in 2/3 at 7.04 Å. The spins form alternating (101) layers, 5.7 Å apart.", "This is the lowest state found from seven collinear starts. The list's distances and energies, per magnetic atom, are from rougher runs with fewer k-points, on the structure relaxed from parallel spins. With the two compared states relaxed and with the full k-points, this state lies 15.4 meV per magnetic atom below parallel spins. The list leaves out the state without moments, which lies at +17.9. The atoms that count as magnetic here are 1/3 of the Cu.", "In its magnetic order, a distortion strains the crystal by up to 0.4% and shifts atoms by up to 0.02 Å, which is averaged out in the structure that is given. Before that averaging, Cu1 has 6 S (2 at 2.36 and 4 at 2.40 Å)."]}}